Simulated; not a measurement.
{"formula": "MoPt9Zn2", "space_group": "P4/mmm", "property": "magnetic ground state among collinear orders", "method": {"name": "r²SCAN", "program": "dft", "known_error": "On metals with no moment on V to Ni or in an f shell in our tests, it told rightly whether a magnet has a net moment or is an antiferromagnet in 4 of 7, gave moments to 7 of 18 that have no magnetic order, and made weak magnets' moments several times too large. Its competing phases and elements may have used any of our builds. Put on one zero, their energies agreed within 0.13 meV per atom in nine of ten, but about one magnetic run in fifty ended in another state."}, "notes": ["The moments are spins alone, and a site's is that within a sphere whose radius is about 0.4 of its atom's shortest bond.", "The values with spin–orbit coupling rest on a further run, with no atom moved and the spins started along c. All the others leave it out.", "The polarisation is averaged over about 0.1 eV."], "caution": "Some of these results are doubtful; see the notes after them.", "values": {"magnetic_order": "ferromagnetic", "kind_of_order_is_decided_in_this_method": false, "net_moment_μB_per_formula_unit": 0.39, "magnetisation_T": 0.025, "site_moments_μB": {"Mo": 0.39}, "spin_polarisation_at_fermi_level_percent": 6, "with_spin_orbit": {"sizes_of_spin_moments_μB": {"Mo": 0.42}, "net_spin_moment_μB_per_formula_unit": 0.46}, "without_it_on_the_same_k_points": {"sizes_of_spin_moments_μB": {"Mo": 0.39}, "net_spin_moment_μB_per_formula_unit": 0.4}, "list_of_orders": [{"order": "parallel spins", "energy_meV_per_magnetic_atom": 0}, {"order": "spins opposed in none of the Mo–Mo pairs at 3.91 Å and all at 11.69 Å", "energy_meV_per_magnetic_atom": 1.7}, {"order": "spins opposed in all of the Mo–Mo pairs at 3.91 Å and none at 11.69 Å", "energy_meV_per_magnetic_atom": 7.2}, {"order": "spins opposed in all of the Mo–Mo pairs at 3.91 Å and all at 11.69 Å (0.2 μB on Mo)", "energy_meV_per_magnetic_atom": 10.7}]}, "structure": {"cell": {"a": 3.913, "c": 11.687}, "sites": [["Mo", "1a", 0, 0, 0], ["Pt", "1c", 0.5, 0.5, 0], ["Pt", "2e", 0, 0.5, 0.5], ["Pt", "2h", 0.5, 0.5, 0.3335], ["Pt", "4i", 0, 0.5, 0.1652], ["Zn", "2g", 0, 0, 0.3395]], "relaxed_in": "r²SCAN", "starting_structure": "a calculated one from the Alexandria database"}, "ground_state": {"method": "r²SCAN", "program": "dft", "energy_above_hull_meV_per_atom": 0}, "notes_on_the_results": {"notes": ["By their coarse meshes of k-points, the list's energies can be several meV off.", "The magnetic order is undecided, since the lowest states are too close to rank with confidence. One of them has opposed spins and no net moment, and the values are for another. DFT often gives a metal weak moments that the real one lacks, so this one's may not be real.", "This is the lowest state found from eight collinear starts. The list's distances and energies, per Mo, are from rougher runs with fewer k-points, on the structure relaxed from parallel spins. With the full k-points, and relaxed only where that promised a gain, the best other state lies 1.5 meV per Mo higher. The list leaves out the state without moments, which lies at +15.2."]}}